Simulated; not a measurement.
{"formula": "Ca2MoO5", "space_group": "C2", "property": "Seebeck coefficient against doping and temperature", "of": {"carriers": "holes"}, "method": {"name": "Boltzmann equation at a constant relaxation time, on HSE06's bands with spin–orbit coupling, as our own script fitted them to its levels and r²SCAN's", "program": "The DFT code and BoltzTraP2 26.3.1", "known_error": "In our only tests with gaps over 1 eV in r²SCAN, on three oxides and TiCoSb, whose gaps reach 2.2 eV, it fell short of all 14 measured coefficients, typically by a third."}, "notes": ["BoltzTraP2 interpolated the bands from 259 k-points that symmetry leaves distinct, and misses further points near the edges by about 1 meV.", "Each mass is that of one parabolic band with as many holes and the same conductivity or Seebeck coefficient.", "The values without an axis are for grains of all orientations side by side. In so low a symmetry the axes are the conductivity's principal ones, which are found anew at each doping and temperature.", "While one sign of carrier conducts, the coefficient depends on how the relaxation time changes with energy, and not on its length. The second set of values has scattering in proportion to the density of states, which in doped crystals missed measurements by more, nearly always falling short, and sometimes had the wrong sign.", "Doping only moves the Fermi level in the static crystal's bands, which is crude at 10²¹ per cm³. Phonon drag and polarons are left out, and whether the crystal can be so doped or so heated isn't calculated.", "The remaining notes are on the crystal's structure and ground state.", "In a wide-gap oxide of Ti, V, Nb, Ta, Mo or W, the gap in r²SCAN is typically 0 to 15% below the measured edge of absorption, by our tests."], "caution": "Some of these results are doubtful; see the notes after them.", "structure": {"cell": {"a": 10.414, "b": 4.339, "c": 6.45, "beta": 124.41}, "sites": [["Ca", "4c", 0.1963, 0, 0.7431], ["Mo", "2a", 0, 0.0648, 0], ["O", "2a", 0, 0.4727, 0], ["O", "4c", 0.0454, 0.9758, 0.318], ["O", "4c", 0.2134, 0.9985, 0.1276]], "relaxed_in": "r²SCAN", "starting_structure": "a calculated one from the Alexandria database"}, "values": {"net_doping_per_cm3": [1e+18, 1e+19, 1e+20, 1e+21], "seebeck_coefficient_microvolt_per_K": {"300 K": [682, 484, 289, 120], "600 K": [767, 568, 371, 180], "900 K": [803, 605, 407, 210]}, "seebeck_coefficient_with_scattering_by_density_of_states_microvolt_per_K": {"300 K": [623, 425, 233, 74], "600 K": [716, 518, 321, 139], "900 K": [764, 566, 368, 176]}, "seebeck_coefficient_by_axis_microvolt_per_K": {"best conducting": {"300 K": [684, 486, 292, 123], "600 K": [770, 572, 374, 183], "900 K": [804, 605, 407, 209]}, "second": {"300 K": [673, 475, 279, 108], "600 K": [751, 552, 355, 163], "900 K": [786, 588, 390, 193]}, "third": {"300 K": [677, 479, 283, 105], "600 K": [762, 564, 367, 181], "900 K": [848, 650, 453, 269]}}, "conductivity_over_relaxation_time_1e18_per_ohm_m_s": {"300 K": [0.011, 0.11, 1.1, 10], "600 K": [0.0096, 0.096, 0.95, 9.0], "900 K": [0.0082, 0.082, 0.81, 7.7]}, "conductivity_over_relaxation_time_by_axis_1e18_per_ohm_m_s": {"best conducting": {"300 K": [0.025, 0.25, 2.5, 24], "600 K": [0.023, 0.23, 2.3, 22], "900 K": [0.02, 0.2, 1.9, 18]}, "second": {"300 K": [0.0058, 0.058, 0.57, 5.0], "600 K": [0.0046, 0.046, 0.46, 4.1], "900 K": [0.0036, 0.036, 0.36, 3.3]}, "third": {"300 K": [0.0017, 0.017, 0.17, 1.5], "600 K": [0.0014, 0.014, 0.14, 1.2], "900 K": [0.0013, 0.013, 0.13, 1.2]}}, "fermi_level_below_the_valence_band_top_eV": {"300 K": [-0.14, -0.08, -0.02, 0.07], "600 K": [-0.34, -0.22, -0.1, 0.04], "900 K": [-0.56, -0.38, -0.2, -0.01]}, "conductivity_mass_in_electron_masses": {"300 K": [2.6, 2.6, 2.6, 2.8], "600 K": [2.9, 2.9, 3.0, 3.1], "900 K": [3.5, 3.5, 3.5, 3.7]}, "seebeck_mass_in_electron_masses": {"300 K": [4.3, 4.3, 4.3, 4.5], "600 K": [4.1, 4.1, 4.1, 4.0], "900 K": [3.7, 3.7, 3.7, 3.5]}, "highest_power_factor_over_relaxation_time_1e10_W_per_m_K2_s": {"300 K": 15, "600 K": 29, "900 K": 34}, "doping_at_that_power_factor_per_cm3": {"300 K": 8e+20, "600 K": 1e+21, "900 K": 1e+21}, "seebeck_coefficient_at_that_power_factor_microvolt_per_K": {"300 K": 131, "600 K": 180, "900 K": 210}, "gap_of_these_bands_eV": 4.37}, "ground_state": {"method": "r²SCAN", "program": "dft", "energy_above_hull_meV_per_atom": 71, "magnetic_order": "none"}, "notes_on_the_results": {"notes": ["The bands are r²SCAN's, corrected by a fit to HSE06's own levels at 63 k-points. Near the edges the fit misses a point that is left out of it by about 2 meV, on average.", "The bands have a gap of 4.37 eV, against a gap of 3.28 eV in r²SCAN with spin–orbit coupling.", "Within 0.3 eV of their top, the valence bands have maxima at the zone-boundary point k = (1, 0, −0.5) (one valley). Here k is in the reciprocal axes of the conventional cell. Valleys with a barrier of under 15 meV between them count as one.", "The highest power factor is sought among the dopings of 10¹⁷ to 10²¹ per cm³ that give the coefficient the carriers' own sign, and leave the Fermi level within 0.5 eV of the gap. At 600 and 900 K it is still rising at one of those limits."]}, "run_times": {"this_property": ["r²SCAN+SOC single point with band energies, 4 runs (8 atoms, 72 k-points): from 9 s (bands at 14 k-points) to 25 s (bands at 179 k-points) on 16 vCPUs (AMD EPYC), summing to 63 s.", "Gaussian-process model of a hybrid's correction to the bands, 3 runs: 2 to 5 s each on 4 vCPUs (Intel Xeon), summing to 10 s.", "HSE06+SOC single point with band energies, 2 runs (8 atoms, 45 k-points, light settings): 63 s (bands at 28 k-points) and 65 s (bands at 20 k-points) on 16 vCPUs (AMD EPYC).", "BoltzTraP2, band interpolation and Boltzmann transport (8 atoms, 16 bands, 259 irreducible k-points): 8 s on 4 vCPUs (Intel Xeon).", "BoltzTraP2, band interpolation and search for valleys (8 atoms, 16 bands, 259 irreducible k-points): 3 s on 4 vCPUs (Intel Xeon).", "Together these used 52 vCPU-minutes."]}}